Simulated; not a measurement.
{"material": "amorphous SiZnO₃ on GaN", "family": "amorphous insulators on GaN and silicon carbide", "design": {"channel": "GaN", "host": "Zn", "guest": "Si", "share": 0.5, "nitrogen": 0}, "what": "one cell of amorphous SiZnO₃", "formula": "Zn25O75Si25", "method": "Quenched from the melt with the learned potential PET-MAD, which also gave the vibrations, and relaxed with its cell in r²SCAN (our DFT code). The gap with vibrations is from one snapshot, so its difference from the gap at rest is noisy. A gap is at Γ. It passes over one filled level for every 20 anions, and up to as many empty ones that are spread over fewer than ten atoms. The optical permittivity is from r²SCAN in VASP.", "check_against_measurements": {"summary": "Barriers for holes were compared with 18 photoemission values from three groups, mostly of simple oxides on GaN. A change of insulator within one group's values was 0.63 eV off, against 1.03 eV for predicting no change, but among the metal oxides alone it was hardly better than predicting no change. Barriers for electrons failed the same check (1.6 eV off, no better than no change), and oxynitrides, the interface's own dipole and the other properties are unchecked.", "properties": {"barrier for holes": {"bar": "missed, with an error in a change of 0.63 eV, where 0.5 was allowed and predicting no change gives 1.03", "least_change_taken_as_resolved": "0.65 eV"}}, "failed": {"barrier for electrons": "an error in a change of 1.63 eV, against a bar of 0.50 and 1.60 for predicting no change"}}, "known_limit": "Against 12 measured cases on GaN and SiC, ten of this method's conduction edges were within about 0.8 eV, as often high as low. MgO's was about 3 eV too low, and that of an oxide of Al and Ti 1.5 eV too high. So a change in the barrier for electrons between insulators was no better than predicting none.", "caveats": ["By our own rule, a cell is partly crystallised if its cations' strongest Bragg peak is over half a perfect crystal's. Glassy ones have 0.15 to 0.4 of it, and some lie between.", "The hybrid's gaps of these glasses can miss those of real films by about 2 eV either way. Silica's is 9.9 eV against a measured 8.9 (Afanas'ev and Stesmans, 2000), and MgO's barriers on GaN are 2.3 eV for holes and 0.1 for electrons, against a measured 1.2 and 2.8 (Supardan and colleagues, 2019)."], "quench_ps": 13.8, "partly_crystallised": false, "density_g_cm3": 3.468, "optical_permittivity_zz": 2.651, "gap_ev": {"r2scan": 3.32, "hse06": 4.59, "dielectric_dependent_pbe0": 6.65, "dielectric_dependent_pbe0_with_vibrations": 6.326}, "cations": {"Si": {"anions_around": 4.0, "median_bond_angstrom": 1.626}, "Zn": {"anions_around": 3.84, "median_bond_angstrom": 1.969}}, "largest_force_left_ev_angstrom": 0.056, "structure_from_learned_potential": {"lattice_angstrom": [[11.961, 0.0, 0.0], [0.0, 11.961, 0.0], [0.0, 0.0, 11.961]], "sites_fractional": [["O", 0.8048, 0.83, 0.1491], ["O", 0.6236, 0.6993, 0.4748], ["Zn", 0.3681, 0.7609, 0.7371], ["O", 0.1013, 0.4946, 0.5464], ["Zn", 0.5704, 0.2916, 0.3324], ["O", 0.0089, 0.6883, 0.2722], ["O", 0.3059, 0.2167, 0.2433], ["Si", 0.5551, 0.9363, 0.6555], ["Si", 0.6303, 0.0953, 0.0928], ["O", 0.9132, 0.4845, 0.4449], ["O", 0.4646, 0.8328, 0.6385], ["O", 0.4934, 0.6564, 0.8396], ["Zn", 0.6316, 0.6277, 0.9168], ["Si", 0.9672, 0.7481, 0.3809], ["O", 0.6941, 0.487, 0.4298], ["Si", 0.5056, 0.9417, 0.0788], ["O", 0.8273, 0.765, 0.3708], ["Zn", 0.632, 0.5332, 0.1986], ["O", 0.5642, 0.9809, 0.7829], ["Si", 0.1551, 0.7617, 0.8611], ["O", 0.865, 0.056, 0.3598], ["O", 0.3536, 0.4886, 0.9036], ["O", 0.548, 0.2778, 0.6329], ["Si", 0.7421, 0.7925, 0.2632], ["O", 0.6674, 0.3082, 0.8195], ["O", 0.025, 0.9916, 0.2108], ["Si", 0.9799, 0.5518, 0.5406], ["O", 0.935, 0.3317, 0.9584], ["O", 0.3951, 0.8049, 0.388], ["O", 0.4168, 0.9765, 0.9821], ["O", 0.8416, 0.6392, 0.0564], ["Si", 0.5431, 0.3186, 0.7631], ["Zn", 0.4467, 0.3739, 0.5494], ["O", 0.2225, 0.96, 0.5484], ["O", 0.6006, 0.1772, 0.9918], ["O", 0.0356, 0.708, 0.8245], ["Si", 0.2054, 0.0402, 0.438], ["Zn", 0.9417, 0.0454, 0.805], ["O", 0.4254, 0.6507, 0.2457], ["O", 0.2956, 0.4114, 0.5901], ["Si", 0.8089, 0.7672, 0.0267], ["O", 0.7922, 0.0384, 0.8565], ["Zn", 0.7977, 0.3988, 0.9072], ["Zn", 0.1722, 0.9057, 0.2235], ["O", 0.6679, 0.8925, 0.3221], ["O", 0.3475, 0.6027, 0.6991], ["Zn", 0.3351, 0.5718, 0.5423], ["O", 0.3556, 0.6736, 0.0386], ["Zn", 0.0463, 0.0923, 0.0832], ["O", 0.22, 0.8287, 0.7602], ["Si", 0.866, 0.5248, 0.1257], ["O", 0.681, 0.9138, 0.6107], ["Si", 0.4261, 0.5492, 0.7951], ["Zn", 0.5408, 0.7595, 0.3503], ["O", 0.508, 0.4497, 0.7566], ["O", 0.8182, 0.3291, 0.3219], ["O", 0.2181, 0.0484, 0.1076], ["O", 0.6038, 0.3797, 0.2129], ["O", 0.2022, 0.5201, 0.0748], ["O", 0.8112, 0.5361, 0.2527], ["O", 0.2096, 0.3502, 0.4008], ["Zn", 0.1167, 0.6158, 0.1845], ["Si", 0.8006, 0.5935, 0.7195], ["O", 0.4903, 0.0216, 0.567], ["O", 0.975, 0.2688, 0.7585], ["O", 0.6981, 0.5779, 0.6329], ["Si", 0.9296, 0.7897, 0.8114], ["Zn", 0.8313, 0.206, 0.4288], ["O", 0.0062, 0.8777, 0.3963], ["O", 0.4298, 0.296, 0.4066], ["O", 0.0258, 0.1296, 0.9266], ["Zn", 0.565, 0.1524, 0.5348], ["Zn", 0.1181, 0.9396, 0.668], ["O", 0.996, 0.4976, 0.1341], ["Si", 0.8105, 0.4567, 0.3651], ["Si", 0.1774, 0.3815, 0.5316], ["Si", 0.2791, 0.5784, 0.982], ["O", 0.5591, 0.6023, 0.0689], ["O", 0.5185, 0.05, 0.1658], ["O", 0.9128, 0.5432, 0.6594], ["O", 0.8279, 0.7256, 0.7465], ["Zn", 0.707, 0.0486, 0.3163], ["O", 0.653, 0.6937, 0.2466], ["O", 0.502, 0.5241, 0.5234], ["Si", 0.9874, 0.0035, 0.3426], ["Zn", 0.6832, 0.9186, 0.8718], ["O", 0.2567, 0.9747, 0.3351], ["Si", 0.3198, 0.7095, 0.3229], ["Zn", 0.3744, 0.9059, 0.5142], ["O", 0.4397, 0.256, 0.8272], ["O", 0.8963, 0.8252, 0.9407], ["O", 0.0756, 0.0785, 0.4151], ["Zn", 0.0867, 0.3883, 0.0577], ["O", 0.6561, 0.1751, 0.4077], ["O", 0.6941, 0.7728, 0.9543], ["O", 0.1238, 0.2408, 0.1219], ["O", 0.1137, 0.278, 0.5877], ["O", 0.8961, 0.2218, 0.5653], ["O", 0.2198, 0.646, 0.8838], ["O", 0.4889, 0.8187, 0.1251], ["O", 0.0432, 0.086, 0.6772], ["Si", 0.024, 0.2622, 0.8842], ["Si", 0.6272, 0.5717, 0.517], ["Si", 0.463, 0.6833, 0.1174], ["O", 0.727, 0.1405, 0.1724], ["Zn", 0.7433, 0.3071, 0.1717], ["O", 0.2796, 0.1524, 0.4577], ["O", 0.9859, 0.6827, 0.4999], ["O", 0.6356, 0.9672, 0.0339], ["O", 0.3292, 0.2198, 0.0226], ["O", 0.2708, 0.6223, 0.4101], ["O", 0.1423, 0.3288, 0.9004], ["O", 0.2276, 0.7514, 0.231], ["Si", 0.0064, 0.2106, 0.6373], ["Si", 0.3038, 0.2549, 0.3726], ["O", 0.7592, 0.5402, 0.8381], ["O", 0.9753, 0.8965, 0.7452], ["Si", 0.2478, 0.1837, 0.1251], ["Zn", 0.7073, 0.1622, 0.8552], ["Zn", 0.7241, 0.8239, 0.4971], ["Zn", 0.4483, 0.1397, 0.9411], ["Zn", 0.2634, 0.941, 0.9958], ["Zn", 0.301, 0.322, 0.8947], ["O", 0.1508, 0.8422, 0.9697], ["O", 0.7807, 0.4325, 0.0712]]}, "structure_after_r2scan": {"lattice_angstrom": [[11.971, 0.007, 0.043], [0.007, 11.908, 0.054], [0.043, 0.054, 11.879]], "sites_fractional": [["O", 0.809, 0.836, 0.1417], ["O", 0.6281, 0.6975, 0.4665], ["Zn", 0.3741, 0.765, 0.743], ["O", 0.1024, 0.4975, 0.5423], ["Zn", 0.5768, 0.2949, 0.3335], ["O", 0.0123, 0.6871, 0.2739], ["O", 0.3114, 0.2111, 0.2467], ["Si", 0.5551, 0.9327, 0.6494], ["Si", 0.6265, 0.0956, 0.0924], ["O", 0.9107, 0.4775, 0.45], ["O", 0.4668, 0.8276, 0.6324], ["O", 0.4891, 0.6596, 0.8372], ["Zn", 0.6295, 0.6313, 0.9118], ["Si", 0.9668, 0.7481, 0.3811], ["O", 0.6923, 0.4825, 0.4268], ["Si", 0.5026, 0.9418, 0.0753], ["O", 0.829, 0.7691, 0.3646], ["Zn", 0.6378, 0.5323, 0.1872], ["O", 0.5615, 0.9757, 0.778], ["Si", 0.1505, 0.7576, 0.8654], ["O", 0.8663, 0.0555, 0.364], ["O", 0.3501, 0.4897, 0.9067], ["O", 0.5457, 0.279, 0.6345], ["Si", 0.7447, 0.7955, 0.2555], ["O", 0.6621, 0.313, 0.8211], ["O", 0.0271, 0.991, 0.2156], ["Si", 0.9782, 0.5489, 0.5416], ["O", 0.9123, 0.3125, 0.9617], ["O", 0.4001, 0.8034, 0.3824], ["O", 0.4138, 0.9756, 0.9778], ["O", 0.851, 0.6444, 0.0543], ["Si", 0.5384, 0.3214, 0.7643], ["Zn", 0.4458, 0.3767, 0.5497], ["O", 0.2255, 0.9584, 0.5543], ["O", 0.5978, 0.179, 0.9909], ["O", 0.0341, 0.7113, 0.8128], ["Si", 0.2061, 0.0408, 0.4448], ["Zn", 0.9425, 0.0461, 0.8046], ["O", 0.4251, 0.6464, 0.2414], ["O", 0.2949, 0.4134, 0.591], ["Si", 0.8118, 0.7703, 0.0207], ["O", 0.7918, 0.0425, 0.8538], ["Zn", 0.7919, 0.4012, 0.9072], ["Zn", 0.1777, 0.909, 0.2268], ["O", 0.6674, 0.8936, 0.3141], ["O", 0.3382, 0.6055, 0.7039], ["Zn", 0.3337, 0.5768, 0.5458], ["O", 0.3539, 0.6781, 0.0329], ["Zn", 0.0457, 0.089, 0.0864], ["O", 0.2249, 0.8254, 0.7699], ["Si", 0.8709, 0.5286, 0.1248], ["O", 0.682, 0.9126, 0.6053], ["Si", 0.4205, 0.5511, 0.7963], ["Zn", 0.5455, 0.7594, 0.3416], ["O", 0.5035, 0.4532, 0.7559], ["O", 0.8204, 0.3269, 0.3205], ["O", 0.2215, 0.042, 0.1105], ["O", 0.6069, 0.3794, 0.2093], ["O", 0.2154, 0.5143, 0.0937], ["O", 0.8193, 0.5382, 0.2544], ["O", 0.2165, 0.3526, 0.3983], ["Zn", 0.1234, 0.6169, 0.1903], ["Si", 0.7996, 0.5933, 0.7165], ["O", 0.4899, 0.0188, 0.5608], ["O", 0.9814, 0.2743, 0.7615], ["O", 0.6993, 0.5764, 0.6285], ["Si", 0.9277, 0.792, 0.8003], ["Zn", 0.8312, 0.2062, 0.4351], ["O", 0.0082, 0.8762, 0.4013], ["O", 0.4353, 0.2897, 0.4104], ["O", 0.0279, 0.1268, 0.9299], ["Zn", 0.5566, 0.1555, 0.5328], ["Zn", 0.1207, 0.9393, 0.673], ["O", 0.0001, 0.4968, 0.1294], ["Si", 0.8115, 0.4547, 0.3645], ["Si", 0.1791, 0.3843, 0.5288], ["Si", 0.277, 0.5762, 0.9899], ["O", 0.5561, 0.6014, 0.0625], ["O", 0.513, 0.0495, 0.1631], ["O", 0.9132, 0.5394, 0.6626], ["O", 0.8259, 0.7268, 0.7379], ["Zn", 0.709, 0.0497, 0.3191], ["O", 0.6589, 0.6943, 0.2354], ["O", 0.501, 0.527, 0.5234], ["Si", 0.9888, 0.0029, 0.3478], ["Zn", 0.6831, 0.922, 0.8675], ["O", 0.2603, 0.9757, 0.342], ["Si", 0.3232, 0.7085, 0.3204], ["Zn", 0.3756, 0.9044, 0.5072], ["O", 0.4329, 0.2597, 0.8282], ["O", 0.896, 0.8289, 0.9301], ["O", 0.0766, 0.0775, 0.4204], ["Zn", 0.0996, 0.3853, 0.0745], ["O", 0.659, 0.176, 0.4111], ["O", 0.6955, 0.7739, 0.9511], ["O", 0.125, 0.234, 0.1337], ["O", 0.1121, 0.281, 0.5827], ["O", 0.8968, 0.2152, 0.5727], ["O", 0.1976, 0.6355, 0.9009], ["O", 0.4875, 0.818, 0.1232], ["O", 0.0538, 0.0908, 0.6849], ["Si", 0.0164, 0.2612, 0.892], ["Si", 0.6274, 0.5705, 0.5131], ["Si", 0.4612, 0.6828, 0.1128], ["O", 0.724, 0.1395, 0.1714], ["Zn", 0.7473, 0.3065, 0.168], ["O", 0.2788, 0.1539, 0.4645], ["O", 0.9784, 0.6803, 0.5007], ["O", 0.633, 0.9681, 0.0314], ["O", 0.3254, 0.218, 0.0243], ["O", 0.272, 0.623, 0.41], ["O", 0.1318, 0.3331, 0.9162], ["O", 0.2309, 0.7536, 0.2299], ["Si", 0.0098, 0.2125, 0.6412], ["Si", 0.3083, 0.253, 0.3753], ["O", 0.7561, 0.5431, 0.837], ["O", 0.9708, 0.9, 0.7323], ["Si", 0.2493, 0.1773, 0.1307], ["Zn", 0.7097, 0.1685, 0.8567], ["Zn", 0.7269, 0.8217, 0.4933], ["Zn", 0.4456, 0.1409, 0.9405], ["Zn", 0.2608, 0.9361, 0.9914], ["Zn", 0.2929, 0.3231, 0.8994], ["O", 0.1429, 0.841, 0.9723], ["O", 0.7787, 0.442, 0.0725]]}, "run_times": ["r²SCAN and HSE06 on the channel's crystal in our DFT code (4 atoms): 11 s on 16 vCPUs (Intel Xeon).", "melt, quench and vibrations of the glass with PET-MAD, 6 runs (125 atoms): 3,108 to 3,259 s each on 4 vCPUs (AMD EPYC).", "r²SCAN relaxation of the glass in our DFT code, 6 runs (125 atoms): 172 to 608 s each on 16 vCPUs (AMD EPYC, Intel Xeon).", "levels of the glass in our DFT code, once with HSE06 and twice with dielectric-dependent PBE0, 6 runs (125 atoms): 510 to 662 s each on 16 vCPUs (AMD EPYC, Intel Xeon).", "melt and quench of the insulator on the channel with PET-MAD, 10 runs (307 atoms): 1,429 to 1,799 s each on 16 vCPUs (AMD EPYC).", "r²SCAN relaxation of the stack in our DFT code, 10 runs (397 atoms): 340 to 1,220 s each on 16 vCPUs (Intel Xeon)."]}